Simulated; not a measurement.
{"molecule": "InMe2(Me-amd)", "what": "The cross section and rate for the ionisation of (N,N'-dimethylacetamidinato)dimethylindium by electrons, with its polarisability, in the gas", "formula": "C6H15InN2", "ligands": {"Me": "methyl", "Me-amd": "N,N'-dimethylacetamidinato"}, "about": "Each species is calculated as one molecule in vacuum, in its lowest form found. Molecules are chosen to fill series, and some have never been made.", "series": ["The ions of MMe2(Me-amd), in the gas", "The ions of InMe2X, in the gas", "The ions of InMeₙ(Me-amd), in the gas"], "method": {"structure": "The lowest form found of the neutral, a singlet, from starts that the learned potential OrbMol-v2 proposed. It was relaxed in ωB97X-D3(BJ), in PySCF.", "cross_section": "The binary-encounter-Bethe (BEB) model of Kim and Rudd (Phys. Rev. A 50, 3954), a formula with no fitted constant, on the binding and kinetic energies of Hartree–Fock orbitals from PySCF 2.15.1. Those are in def2-TZVP. The level with the largest share (100%) of the orbital that ωB97X-D3(BJ)'s ion lacks is moved to ωB97M-V's vertical ionisation energy, as is any that lies above that, and the others keep Hartree–Fock's energies, which are often too deep. The rates depend strongly on those levels, so they're rougher than the peak. It's the total over all the ions that a collision gives, but leaves out excitation followed by autoionisation. Orbitals of like energies are listed together. Atoms beyond Ne have that basis uncontracted, and SBKJC core potentials, after Huo and Kim (Chem. Phys. Lett. 319, 576). Ionisation from those cores is left out.", "on_G₀W₀'s_levels": "The same sum, on ωB97X-D3(BJ)'s orbitals in that basis, with their binding energies from PySCF's G₀W₀ (density-fitted, by analytic continuation), and with no level moved. Each estimates a band of the photoelectron spectrum, without spin–orbit coupling, though beyond about 20 eV a real band often breaks up into satellites. Levels that DFT puts deeper than 40 eV only keep DFT's energies, and are marked so. A level's make-up is Löwdin's, in the free atoms' orbitals.", "dipole_and_polarisability": "ωB97M-V without its VV10 term, in PySCF, with all electrons in x2c-TZVPPall and diffuse functions. The polarisability is the electronic part alone, from the dipole in small static fields."}, "checks_against_measurements": ["On 13 measured peak cross sections of main-group molecules (etchants, CO2 and halides of Si, Ga, Ge and Sn), BEB on Hartree–Fock's levels is off by a mean of 1.54 Å² (20.6%), and it misses the limits that were set beforehand (20% in values, 50% in their differences, and 85% of those with the right sign). Its mean signed error is -9.8%, and its largest is 3.71 Å². Its differences between related molecules are 38% off, and 10 of the 11 that are clearly not zero have the right sign. On those 13, BEB on G₀W₀'s levels is off by 22.7%, and misses the limits too. On 7 more (alcohols, oxides of nitrogen and C2H2), which are too few to judge, the two are off by 12.5% and 20.6%, or 16.1% and 19.5% with a rough value for SiMe4.", "The rates, and the cross sections away from the peak, aren't checked.", "On 240 measured photoelectron bands up to 20 eV, of 50 small closed-shell molecules with no metal (matched in order), G₀W₀ is off by a mean of 0.24 eV (1.6%) and at most 1.0 eV, which passes the limit of 3% that was set beforehand. On 58 measured first bands of closed shells, many with heavy atoms, G₀W₀ is off by a mean of 0.15 eV (1.3%) and at most 0.5 eV, which passes the limit of 3% that was set beforehand. Radicals' aren't checked.", "On 16 measured polarisabilities (of hydrides, halides, three metallocenes and OsO4), ωB97M-V is off by a mean of 0.31 Å³ (3.6%), which passes the limit of 6% that was set beforehand, as do its trends. It had no case like this one, so this counts as unchecked."], "vertical_ionisation_energy_eV": {"ωB97M-V": 7.52, "PBE0-D3(BJ)": 7.38, "r²SCAN-D4": 7.31, "B2GP-PLYP-D3(BJ)": 7.59}, "Hartree–Fock_orbitals_[binding_eV,kinetic_eV,electrons]": [[8.6, 44.4, 2, "moved to the ionisation energy"], [9.4, 32.1, 2], [10.3, 40.2, 2], [11.7, 46.6, 2], [12.6, 33.7, 2], [13.2, 30.3, 2], [14.1, 25.6, 8], [14.6, 36.0, 2], [15.0, 33.7, 2], [15.4, 28.4, 4], [15.8, 26.6, 2], [17.0, 26.1, 2], [17.7, 34.6, 4], [19.3, 41.4, 2], [23.9, 42.8, 6], [25.7, 59.2, 2], [26.7, 117.2, 4], [26.9, 104.2, 6], [27.2, 51.7, 2], [31.3, 50.8, 2], [34.4, 48.9, 2], [96.0, 89.6, 6], [143.3, 59.7, 2], [305.8, 436.0, 12], [422.5, 601.8, 4]], "BEB_cross_section_Å²": {"8 eV": 0.0962, "10 eV": 0.609, "12 eV": 1.51, "15 eV": 3.48, "20 eV": 8.52, "30 eV": 16.0, "50 eV": 22.6, "70 eV": 24.1, "100 eV": 23.7, "200 eV": 19.1, "500 eV": 11.4, "1000 eV": 6.97}, "its_peak": {"eV": 76, "Å²": 24.2}, "BEB_rate_coefficient_for_Maxwellian_electrons_m³_per_s": {"kT = 2 eV": {"value": 8.8e-16, "with_the_methods'_highest_and_lowest_ionisation_energies": [8.6e-16, 9.6e-16]}, "kT = 3 eV": {"value": 5.7e-15, "with_the_methods'_highest_and_lowest_ionisation_energies": [5.6e-15, 5.9e-15]}, "kT = 5 eV": {"value": 3.3e-14, "with_the_methods'_highest_and_lowest_ionisation_energies": [3.2e-14, 3.4e-14]}, "kT = 10 eV": {"value": 1.6e-13, "with_the_methods'_highest_and_lowest_ionisation_energies": [1.6e-13, 1.7e-13]}}, "on_G₀W₀'s_levels": {"G₀W₀_levels_[binding_eV,kinetic_eV,electrons,make-up]": [[7.8, 46.4, 2, "86% N 2p"], [8.9, 33.4, 2, "78% C 2p"], [9.4, 43.1, 2, "39% C 2p, 37% N 2p"], [10.4, 48.5, 2, "58% N 2p"], [11.6, 34.4, 2, "43% C 2p, 34% N 2p"], [12.4, 29.7, 2, "49% C 2p, 27% In 5s"], [13.3, 26.4, 8, "58% C 2p, 38% H 1s"], [13.6, 35.8, 2, "53% C 2p, 26% H 1s"], [13.9, 35.5, 2, "52% C 2p, 29% H 1s"], [14.4, 29.1, 4, "59% C 2p, 32% H 1s"], [14.7, 27.2, 2, "55% C 2p, 31% H 1s"], [15.6, 26.6, 2, "56% C 2p, 20% H 1s"], [16.1, 36.8, 2, "47% C 2p, 28% N 2p"], [16.2, 32.9, 2, "50% C 2p, 24% N 2p"], [17.2, 42.0, 2, "36% C 2p"], [21.0, 48.3, 4, "42% C 2s, 34% H 1s"], [21.1, 46.5, 2, "29% H 1s, 29% C 2s"], [22.5, 88.2, 2, "58% In 4d"], [23.1, 117.5, 4, "96% In 4d"], [23.2, 103.6, 4, "82% In 4d"], [23.4, 67.8, 2, "37% In 4d, 25% C 2s"], [23.7, 41.5, 2, "48% C 2s, 25% H 1s"], [26.4, 51.1, 2, "43% N 2s, 25% C 2p"], [28.9, 49.5, 2, "40% N 2s, 33% C 2s"], [83.9, 89.8, 6, "100% In 4p", "DFT's"], [127.0, 60.5, 2, "99% In 4s", "DFT's"], [279.8, 435.5, 12, "99% C 1s", "DFT's"], [391.4, 601.3, 4, "100% N 1s", "DFT's"]], "BEB_cross_section_Å²": {"8 eV": 0.0296, "10 eV": 0.661, "12 eV": 1.8, "15 eV": 4.52, "20 eV": 10.4, "30 eV": 18.9, "50 eV": 25.9, "70 eV": 27.3, "100 eV": 26.6, "200 eV": 21.3, "500 eV": 12.6, "1000 eV": 7.7}, "its_peak": {"eV": 74, "Å²": 27.4}, "BEB_rate_coefficient_for_Maxwellian_electrons_m³_per_s": {"kT = 2 eV": 1e-15, "kT = 3 eV": 6.8e-15, "kT = 5 eV": 4e-14, "kT = 10 eV": 1.9e-13}, "agreement": "Its first level, at 7.83 eV, is 4% above ωB97M-V's vertical ionisation energy. Its peak is 13% above that on Hartree–Fock's levels, and its rate at kT = 3 eV is 20% above theirs."}, "in_ωB97M-V": {"dipole_moment_D": 2.25, "mean_polarisability_Å³": 19.2}, "atoms_in_ωB97X-D3(BJ)_Å": "In 0.000 0.000 0.000; C 1.260 -1.513 0.850; H 1.952 -1.086 1.593; H 0.665 -2.289 1.356; H 1.853 -1.992 0.057; C -1.389 1.344 0.928; H -0.897 1.968 1.690; H -1.831 2.006 0.168; H -2.205 0.793 1.424; C -1.612 -1.415 -2.754; N -0.683 -0.573 -2.035; C 0.176 0.243 -2.630; C 0.299 0.406 -4.122; N 0.941 0.924 -1.785; C 1.938 1.865 -2.237; H -2.208 -1.988 -2.029; H -2.324 -0.839 -3.374; H -1.108 -2.149 -3.410; H 1.318 0.139 -4.445; H 0.137 1.459 -4.399; H -0.417 -0.216 -4.671; H 2.713 1.396 -2.872; H 1.505 2.708 -2.807; H 2.451 2.294 -1.364", "run_times": ["ωB97X-D3(BJ) relaxations of a neutral species, with its vibrations, and its single points in four functionals and with spin–orbit coupling, and its ions at that structure, its Hartree–Fock orbitals and its dipole in small fields, in PySCF (24 atoms): 1,042 s on 16 vCPUs (AMD EPYC).", "ωB97X-D3(BJ) single points of a neutral and its cation, with the neutral's Hartree–Fock orbitals and G0W0 levels, in PySCF (24 atoms): 181 s on 16 vCPUs (AMD EPYC)."]}